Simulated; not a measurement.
{"series": "Guests making the same hops into vacancies of amorphous Ru₈₀P₂₀, in which only the guest changes", "guest": "P", "host": "amorphous Ru₈₀P₂₀", "what": "One P atom on a site of Ru, hopping into a vacancy of that site's element beside it. A real glass needn't diffuse by vacancies, which can close up, above all when it's warm.", "method": "Plane-wave PAW DFT in our DFT code, in neutral cells at the host's own lattice, with a Gaussian smearing of 0.1 eV and no vibrational terms. r²SCAN relaxed the atoms to about 0.025 eV/Å, and ran climbing-image elastic bands to 0.06, at the one k-point (¼, ¼, ¼) and without the program's default test that a top has only one unstable direction. Its energies are single points with a search for lower electronic states, on a shifted 2×2×2 mesh, with a smooth cutoff centred on 510 eV, and are extrapolated to no smearing. PBEsol and RPBE have the same structures, scaled to the host's volume in that functional, with no relaxation or search of their own, so a very low barrier can come out negative. They start from r²SCAN's state, or for a foreign guest from V to Ni afresh, with a moment on it.", "search": "The learned potential PET-MAD-S 1.6 tried 96 random vacancies, each with up to three of its nearest like atoms. 89 stayed open at both ends of a hop with a barrier, and each took its easiest such hop. r²SCAN ran 12 of them for the host's own atom, and these are among those that it confirmed. So they aren't a fair sample of all its sites, and probably favour that atom over a guest. A guest starts from that atom's band. The potential also relaxed three bowed paths for it, and r²SCAN ran the lowest that went another way, if that was about as low. Other neighbours' hops, and the vacancy's way back round the guest, weren't tried.", "definitions": "The substitution energy is that of exchanging a host atom for the guest, with both elements as reservoirs. It and the binding count from any lower state to which the host relaxed once its atom was put back (host_settled_by_eV). A vacancy's formation energy is against its own element too. The binding is positive where the guest makes the vacancy cheaper to form. The barrier is the path's top over its start. The activation over the host's own atom is the guest's barrier, less that atom's on the same hop and less the binding. An element's reference is its crystal, relaxed in each functional: black P, which swells by over 30% in RPBE; hexagonal close-packed Ru. A rate is (kT/h) exp(−barrier/kT), with that prefactor assumed, for a guest that is already at the start. It ignores the hop back, and so is no rate of diffusion. Neighbours lie within 0.45 Å of the sum of the two covalent radii. Charges and volumes are Bader's, and are null where the program warned of unstable basins at or beside the guest, and for Be, whose charges proved erratic. Moments are Hirshfeld's, and in a host that is otherwise no magnet a small one on the cell alone may be an artefact. atoms_near lists those within 3.6 Å of the guest, by their x, y and z from it in Å. band is at the one k-point, and gives each image's distance of the guest from its start in Å, and its energy in eV. Of the other bands, an unfinished one was usually stopped as too high, so its top is no saddle, and one to no well ends under 0.05 eV below its top. band's_warnings are the program's own codes. estimated_change_at_a_relaxed_volume_eV comes from the pressures and the bulk modulus, and isn't included in any value.", "lab_check": "This missed its check. In 16 cases in Pd–Cu–Si and Fe–Ni–B glasses, changes between guests in the main method's mean activation over the host's own atom were set against those in measured activation energies of diffusion (as tabulated by Faupel et al., Rev. Mod. Phys., 2003). They were off by a mean of 0.92 eV, or 105% of their measured size, and 20 of the 45 over 0.3 eV had the right sign. No barrier, binding, substitution energy or vacancy's energy was checked by itself.", "known_errors": "Sites differ, and one guest's barriers in one host scatter by a median 60% of their mean. A missed path leaves a barrier too high. Twice as many bowed paths from another seed moved 48 barriers by a mean of 0.000 eV (0.0% of their mean size). Going from the one k-point to the mesh moved 1309 barriers of voids and vacancies by a mean of 0.05 eV (5% of their mean size), and a 3×3×3 mesh then moved 16 voids' barriers by a mean of 0.02 eV (1% of their mean size). VASP's r²SCAN, on the same structures, differed from 23 barriers by a mean of 0.005 eV (0.5% of their mean size). The test of a top's order left 13 voids' barriers unchanged, 12 of them in metallic glasses. Three more, in trial cells of nitrides, gave no comparison, as the repeat found a lower start. No larger cell was tried.", "the_host": {"cells": "3 periodic cells with no surface, chosen from four or five for a low energy and no strong Bragg peak, though so small a cell can be partly ordered or demixed. Learned potentials quenched them from the melt (NEP89, under 1 GPa, at about 2 and 40 K/ps). The learned PET-MAD-S 1.6 annealed each briefly and kept whichever of 500 or more local disturbances, swaps of unlike atoms among them, lowered it, and r²SCAN relaxed it to about zero stress. Such a glass can still settle further, and a deposited film can be more porous, less pure or crystalline.", "atoms_in_a_cell": {"P": 20, "Ru": 80}, "in_r²SCAN_without_spin": {"density_g_cm3": 10.66, "one_cell's_rough_bulk_modulus_GPa": 290, "states_at_the_Fermi_level_per_eV_and_atom": 0.82, "mean_Bader_charges_e": {"P": -0.18, "Ru": 0.04}}}, "over_the_hops": {"on_Ru_sites": {"substitution_energy_eV": {"count": 4, "mean": {"r²SCAN": -0.86, "PBEsol": -0.97, "RPBE": -0.72}, "r²SCAN's_range": [-1.27, -0.49], "r²SCAN's_standard_error": 0.19, "methods'_agreement_beyond_0.05_eV": {"on_each_member's_sign": {"agree": 4, "disagree": 0}, "on_each_pair's_order": {"agree": 5, "disagree": 1}}}, "binding_to_the_vacancy_eV": {"count": 3, "mean": {"r²SCAN": 0.16, "PBEsol": 0.15, "RPBE": 0.15}, "r²SCAN's_range": [0.03, 0.3], "r²SCAN's_standard_error": 0.08, "methods'_agreement_beyond_0.05_eV": {"on_each_member's_sign": {"agree": 2, "disagree": 0, "too_close_to_tell": 1}, "on_each_pair's_order": {"agree": 2, "disagree": 1}}}, "barrier_eV": {"count": 4, "mean": {"r²SCAN": 0.63, "PBEsol": 0.52, "RPBE": 0.56}, "r²SCAN's_range": [0.43, 1.15], "r²SCAN's_standard_error": 0.17, "methods'_agreement_beyond_0.05_eV": {"on_each_member's_sign": {"agree": 4, "disagree": 0}, "on_each_pair's_order": {"agree": 4, "disagree": 0, "too_close_to_tell": 2}}}, "activation_over_the_host's_own_atom_eV": {"count": 3, "mean": {"r²SCAN": -0.22, "PBEsol": -0.3, "RPBE": -0.25}, "r²SCAN's_range": [-0.71, 0.55], "r²SCAN's_standard_error": 0.39, "methods'_agreement_beyond_0.05_eV": {"on_each_member's_sign": {"agree": 3, "disagree": 0}, "on_each_pair's_order": {"agree": 3, "disagree": 0}}}}}, "hops": [{"hop": 1, "cell": 1, "between_sites_of": "Ru", "no_binding": "The guest's places with and without the vacancy are 1.3 Å apart, so the difference between two sites might count as binding.", "doubts": ["Some of these results are doubtful; see the notes after them."], "barrier_eV": {"r²SCAN": 0.49, "PBEsol": 0.46, "RPBE": 0.47}, "end_over_start_eV": {"r²SCAN": 0.45, "PBEsol": 0.41, "RPBE": 0.44}, "substitution_energy_eV": {"r²SCAN": -0.59, "PBEsol": -0.59, "RPBE": -0.44}, "barrier_of_the_host's_own_atom_eV": {"PBEsol": 1.78, "RPBE": 1.57}, "vacancy's_formation_energy_with_no_guest_eV": {"r²SCAN": 1.56, "PBEsol": 1.79, "RPBE": 1.5}, "log10_of_the_hop's_rate_per_s": {"100 °C": {"r²SCAN": 6.3, "PBEsol": 6.7, "RPBE": 6.5, "spread": 0.4}, "400 °C": {"r²SCAN": 9.5, "PBEsol": 9.7, "RPBE": 9.6, "spread": 0.2}}, "in_r²SCAN": {"with_no_vacancy": {"distance_from_the_site_Å": 0.8, "neighbours": {"Ru": {"count": 8, "shortest_Å": 2.36, "mean_Å": 2.54}}, "charge_e": -0.19, "volume_Å³": 13.1, "moment_μB": 0.0}, "at_the_start": {"neighbours": {"Ru": {"count": 6, "shortest_Å": 2.32, "mean_Å": 2.44}}, "charge_e": -0.18, "volume_Å³": 14.6, "moment_μB": 0.0, "atoms_near": "Ru 0.72 -0.13 2.20; Ru -1.40 1.14 -1.46; Ru 2.36 0.28 -0.08; Ru 1.09 -2.11 0.30; Ru -2.02 1.06 1.06; Ru 1.00 1.22 -2.22; P 0.07 -2.22 -1.78; P -0.59 1.62 2.81; Ru -1.91 -1.23 -2.41; Ru -1.26 -3.02 0.96; Ru 2.29 -1.37 -2.15; Ru -1.94 -0.84 2.85; Ru -3.27 -1.46 0.21"}, "at_the_top": {"neighbours": {"Ru": {"count": 6, "shortest_Å": 2.24, "mean_Å": 2.45}}, "charge_e": -0.19, "volume_Å³": 14.6, "moment_μB": 0.0, "atoms_near": "Ru -1.76 0.10 -1.38; Ru 0.95 0.34 -2.12; Ru 0.59 -1.02 2.04; Ru 2.32 -0.69 -0.03; Ru -2.16 0.08 1.20; Ru -1.43 2.45 0.26; P -0.71 0.64 2.95; P 0.80 3.06 0.59; Ru 2.65 2.01 -0.30; Ru 1.12 -3.21 0.34; Ru 2.51 0.92 2.13; P -0.06 -3.05 -1.62; Ru 0.47 3.01 -1.76"}, "moving_most_across_the_top": "the guest", "at_the_end": {"neighbours": {"Ru": {"count": 6, "shortest_Å": 2.25, "mean_Å": 2.42}}, "charge_e": -0.19, "volume_Å³": 14.3, "moment_μB": 0.0}, "jump_Å": 1.16, "neighbours_left_behind": 1, "other_atoms_that_moved_over_1_Å": [], "band": [[0.0, 0.0], [0.0, 0.02], [0.0, 0.02], [0.1, 0.05], [0.2, 0.17], [0.5, 0.38], [0.7, 0.49], [0.9, 0.54], [1.2, 0.51]], "other_bands'_tops_eV": ["0.54 (to no well)"], "moved_with_spin": false, "rise_in_the_cell's_pressure_from_start_to_top_GPa": -0.1, "estimated_change_at_a_relaxed_volume_eV": {"barrier": 0.0}}, "notes_on_the_results": {"doubts": ["The end lies under 0.05 eV below the top, on the band or in the single points, so the guest may fall straight back."]}}, {"hop": 2, "cell": 1, "between_sites_of": "Ru", "barrier_eV": {"r²SCAN": 1.15, "PBEsol": 1.14, "RPBE": 1.06}, "end_over_start_eV": {"r²SCAN": 0.81, "PBEsol": 0.81, "RPBE": 0.73}, "substitution_energy_eV": {"r²SCAN": -1.27, "PBEsol": -1.41, "RPBE": -1.1}, "binding_to_the_vacancy_eV": {"r²SCAN": 0.03, "PBEsol": 0.04, "RPBE": 0.03}, "activation_over_the_host's_own_atom_eV": {"r²SCAN": 0.55, "PBEsol": 0.6, "RPBE": 0.53}, "barrier_of_the_host's_own_atom_eV": {"r²SCAN": 0.57, "PBEsol": 0.5, "RPBE": 0.5}, "vacancy's_formation_energy_with_no_guest_eV": {"r²SCAN": 1.53, "PBEsol": 1.74, "RPBE": 1.46}, "log10_of_the_hop's_rate_per_s": {"100 °C": {"r²SCAN": -2.6, "PBEsol": -2.5, "RPBE": -1.4, "spread": 1.2}, "400 °C": {"r²SCAN": 4.6, "PBEsol": 4.6, "RPBE": 5.2, "spread": 0.6}}, "in_r²SCAN": {"with_no_vacancy": {"distance_from_the_site_Å": 0.2, "neighbours": {"Ru": {"count": 9, "shortest_Å": 2.35, "mean_Å": 2.57}}, "charge_e": -0.22, "volume_Å³": 13.0, "moment_μB": 0.0}, "at_the_start": {"neighbours": {"Ru": {"count": 8, "shortest_Å": 2.38, "mean_Å": 2.6}}, "charge_e": -0.23, "volume_Å³": 15.2, "moment_μB": 0.0, "cell's_moment_μB": 0.8, "atoms_near": "Ru -1.77 1.56 -0.33; Ru -0.65 -2.23 -0.81; Ru -1.06 -0.24 2.23; Ru 1.58 0.43 1.89; Ru 0.20 1.44 -2.17; Ru 0.70 -2.02 1.53; Ru -0.29 2.32 1.60; Ru -1.77 -0.25 -2.24; Ru -2.97 -0.67 0.26; Ru 1.82 2.62 -0.37; P 1.64 -0.29 -2.85"}, "at_the_top": {"neighbours": {"Ru": {"count": 5, "shortest_Å": 2.29, "mean_Å": 2.49}}, "charge_e": -0.13, "volume_Å³": 16.0, "moment_μB": 0.0, "cell's_moment_μB": 0.5}, "moving_most_across_the_top": "the guest", "at_the_end": {"neighbours": {"Ru": {"count": 7, "shortest_Å": 2.4, "mean_Å": 2.6}}, "charge_e": -0.2, "volume_Å³": 15.3, "moment_μB": 0.0}, "jump_Å": 2.5, "neighbours_left_behind": 7, "other_atoms_that_moved_over_1_Å": [], "band": [[0.0, 0.0], [0.1, 0.03], [0.2, 0.0], [0.5, 0.17], [1.1, 1.08], [1.5, 1.17], [1.7, 1.1], [1.9, 0.99], [2.2, 0.97], [2.5, 0.82]], "band's_warnings": ["neb_end_point"], "other_bands'_tops_eV": ["1.17"], "moved_with_spin": false, "rise_in_the_cell's_pressure_from_start_to_top_GPa": 0.03, "estimated_change_at_a_relaxed_volume_eV": {"barrier": 0.0}}}, {"hop": 3, "cell": 2, "between_sites_of": "Ru", "barrier_eV": {"r²SCAN": 0.47, "PBEsol": 0.16, "RPBE": 0.34}, "end_over_start_eV": {"r²SCAN": -0.18, "PBEsol": -0.19, "RPBE": -0.21}, "substitution_energy_eV": {"r²SCAN": -0.49, "PBEsol": -0.68, "RPBE": -0.38}, "binding_to_the_vacancy_eV": {"r²SCAN": 0.3, "PBEsol": 0.18, "RPBE": 0.27}, "activation_over_the_host's_own_atom_eV": {"r²SCAN": -0.5, "PBEsol": -0.67, "RPBE": -0.55}, "barrier_of_the_host's_own_atom_eV": {"r²SCAN": 0.67, "PBEsol": 0.65, "RPBE": 0.62}, "vacancy's_formation_energy_with_no_guest_eV": {"r²SCAN": 1.16, "PBEsol": 1.36, "RPBE": 1.12}, "log10_of_the_hop's_rate_per_s": {"100 °C": {"r²SCAN": 6.6, "PBEsol": 10.7, "RPBE": 8.3, "spread": 4.1}, "400 °C": {"r²SCAN": 9.6, "PBEsol": 12.0, "RPBE": 10.6, "spread": 2.4}}, "in_r²SCAN": {"with_no_vacancy": {"distance_from_the_site_Å": 0.6, "neighbours": {"P": {"count": 1, "shortest_Å": 2.58, "mean_Å": 2.58}, "Ru": {"count": 7, "shortest_Å": 2.32, "mean_Å": 2.47}}, "charge_e": -0.18, "volume_Å³": 13.0, "moment_μB": 0.0}, "at_the_start": {"neighbours": {"Ru": {"count": 5, "shortest_Å": 2.31, "mean_Å": 2.38}}, "charge_e": -0.16, "volume_Å³": 14.6, "moment_μB": 0.0, "atoms_near": "Ru -0.28 -2.11 -0.90; Ru -1.77 -0.89 1.26; Ru 2.19 0.67 0.63; Ru 0.95 -1.52 1.65; Ru -1.09 0.18 -2.18; P 0.61 2.75 0.50; Ru -2.41 1.69 -0.48; P -2.81 -0.66 -0.77; P 0.65 -1.30 -2.97; Ru -0.59 2.66 -2.01; Ru 0.71 2.04 2.73; Ru 1.23 1.09 -3.20"}, "at_the_top": {"neighbours": {"Ru": {"count": 4, "shortest_Å": 2.23, "mean_Å": 2.34}}, "charge_e": -0.06, "volume_Å³": 14.4, "moment_μB": 0.0}, "moving_most_across_the_top": "the guest", "at_the_end": {"neighbours": {"Ru": {"count": 6, "shortest_Å": 2.28, "mean_Å": 2.42}}, "charge_e": -0.05, "volume_Å³": 13.0, "moment_μB": 0.0}, "jump_Å": 1.62, "neighbours_left_behind": 2, "other_atoms_that_moved_over_1_Å": [], "band": [[0.0, 0.0], [0.1, -0.01], [0.1, 0.01], [0.1, 0.06], [0.1, 0.03], [0.2, 0.14], [0.8, 0.54], [1.4, 0.02], [1.6, -0.14], [1.6, -0.1], [1.6, -0.08]], "band's_warnings": ["neb_end_point"], "other_bands'_tops_eV": ["0.67"], "moved_with_spin": false, "rise_in_the_cell's_pressure_from_start_to_top_GPa": -1.09, "estimated_change_at_a_relaxed_volume_eV": {"barrier": -0.05}}, "notes_on_the_results": {"doubts": ["At the end, a host atom lies over 1 Å from its place in the hop of the host's own atom."]}}, {"hop": 4, "cell": 3, "between_sites_of": "Ru", "barrier_eV": {"r²SCAN": 0.43, "PBEsol": 0.32, "RPBE": 0.37}, "end_over_start_eV": {"r²SCAN": -0.41, "PBEsol": -0.37, "RPBE": -0.38}, "substitution_energy_eV": {"r²SCAN": -1.11, "PBEsol": -1.18, "RPBE": -0.97}, "binding_to_the_vacancy_eV": {"r²SCAN": 0.15, "PBEsol": 0.24, "RPBE": 0.15}, "activation_over_the_host's_own_atom_eV": {"r²SCAN": -0.71, "PBEsol": -0.83, "RPBE": -0.75}, "barrier_of_the_host's_own_atom_eV": {"r²SCAN": 1.0, "PBEsol": 0.92, "RPBE": 0.97}, "vacancy's_formation_energy_with_no_guest_eV": {"r²SCAN": 1.51, "PBEsol": 1.84, "RPBE": 1.46}, "log10_of_the_hop's_rate_per_s": {"100 °C": {"r²SCAN": 7.0, "PBEsol": 8.5, "RPBE": 7.9, "spread": 1.5}, "400 °C": {"r²SCAN": 9.9, "PBEsol": 10.7, "RPBE": 10.4, "spread": 0.8}}, "in_r²SCAN": {"with_no_vacancy": {"distance_from_the_site_Å": 0.7, "neighbours": {"Ru": {"count": 7, "shortest_Å": 2.32, "mean_Å": 2.43}}, "charge_e": -0.21, "volume_Å³": 12.6, "moment_μB": 0.0}, "at_the_start": {"neighbours": {"Ru": {"count": 7, "shortest_Å": 2.33, "mean_Å": 2.47}}, "charge_e": -0.19, "volume_Å³": 13.2, "moment_μB": 0.0}, "at_the_top": {"neighbours": {"Ru": {"count": 6, "shortest_Å": 2.23, "mean_Å": 2.5}}, "charge_e": -0.09, "volume_Å³": 14.5, "moment_μB": 0.0, "atoms_near": "Ru 0.25 0.37 2.19; Ru 0.16 0.17 -2.24; Ru -1.95 1.17 0.66; Ru -0.08 2.53 -0.65; Ru 2.13 -1.28 -1.10; Ru 1.24 -2.01 1.50; P -1.90 1.45 -1.62; P 2.54 -0.07 1.51; Ru -2.12 -0.92 2.16; Ru -1.23 -2.47 -1.75; Ru -3.10 -1.34 -0.45; Ru -1.21 -3.16 0.81; Ru -0.24 2.95 1.97"}, "moving_most_across_the_top": "the guest", "at_the_end": {"neighbours": {"Ru": {"count": 8, "shortest_Å": 2.28, "mean_Å": 2.51}}, "charge_e": -0.19, "volume_Å³": 13.0, "moment_μB": 0.0}, "jump_Å": 3.1, "neighbours_left_behind": 5, "other_atoms_that_moved_over_1_Å": [], "band": [[0.0, 0.0], [0.0, 0.04], [0.2, 0.07], [0.7, 0.22], [1.2, 0.26], [1.7, 0.37], [2.4, -0.07], [2.9, -0.33], [3.0, -0.41], [3.0, -0.34], [3.1, -0.39]], "band's_warnings": ["neb_end_point"], "moved_with_spin": false, "rise_in_the_cell's_pressure_from_start_to_top_GPa": -0.02, "estimated_change_at_a_relaxed_volume_eV": {"barrier": 0.0}}}], "run_times": ["r²SCAN relaxations and elastic bands in our DFT code, for a hop into a vacancy, 4 runs (99 atoms): 25 to 40 s each on one H200.", "searches for lower electronic states, and single points in r²SCAN, PBEsol and RPBE, in our DFT code, 6 runs (99 to 100 atoms): 35 to 132 s each on one H200.", "a search for paths on the learned potential PET-MAD-S 1.6, 4 runs (99 atoms): 353 to 840 s each on 4 vCPUs (AMD EPYC, Intel Xeon).", "r²SCAN relaxations and elastic bands in our DFT code, for a hop into a vacancy, 4 runs (99 atoms): 36 to 49 s each on one H100.", "searches for lower electronic states, and single points in r²SCAN, PBEsol and RPBE, in our DFT code, 9 runs (99 to 100 atoms): 32 to 108 s each on one H100.", "r²SCAN relaxations in our DFT code, of a guest on the host's site, 4 runs (100 atoms): 199 to 359 s each on 8 vCPUs (AMD EPYC, AMD EPYC 9755, Intel Xeon).", "r²SCAN relaxation of an element's crystal in our DFT code, 2 runs (2 to 4 atoms): 12 to 27 s each on 8 vCPUs (AMD EPYC).", "PBEsol relaxation of an element's crystal in our DFT code, 2 runs (2 to 4 atoms): 9 to 21 s each on 8 vCPUs (AMD EPYC).", "RPBE relaxation of an element's crystal in our DFT code, 2 runs (2 to 4 atoms): 8 to 36 s each on 8 vCPUs (AMD EPYC)."]}